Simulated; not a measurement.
{"formula": "NbFe4Si2", "space_group": "P4_2/mnm", "property": "optical response and colour of a metal", "method": {"name": "r²SCAN", "program": "dft", "known_error": "In our tests on 21 metals, its reflectance near 633 nm missed the measured one by 4 percentage points in the median, but by 19 to 28 in copper, TiN and AuAl₂, and in an earlier test by 38 in VN."}, "notes": ["The spectrum is that of independent particles, without local fields or spin–orbit coupling. The free electrons' damping isn't calculated, but taken as 0.1 eV. The transitions between bands are smeared by 0.1 eV, and their lifetimes, which would smooth peaks and dips, are left out.", "A reflectance is a flat surface's at normal incidence, and the colour is that of its mirror reflection in daylight. They and ε are means over polarisations. The film is free-standing and has that mean ε, and the sunlight is AM1.5G. The sphere is far smaller than the wavelength, and a value for a range is a mean over photon energy.", "These are the figures of the magnetic order that is given, and can change much with that order. The plasma energy and colour can be far off if the moments are false.", "The lowest plasmon is taken as the first energy at which ε₁ rises through zero with an ε₂ under 2, or under 5 if that zero is sharp. The strongest peak of energy loss can lie far higher. Over 8 eV ε₁ often grazes zero, so the plasmon can be many eV wide, and another zero could have counted. Its energy hasn't been tested against measurement.", "The remaining notes are on the crystal's structure and ground state.", "r²SCAN puts the magnetic metals Cr, Fe and Co too low in energy beside many of their compounds, so one that has been made can seem unstable, most of all where that element is among its competing phases.", "r²SCAN can give a metal moments that are too large, or that the real one lacks, and can choose the wrong order."], "values": {"unscreened_plasma_energy_of_free_electrons_eV": 3.03, "least_unscreened_plasma_energy_over_polarisations_eV": 2.83, "polarisation_of_plasmon_and_onset": "along c", "lowest_plasmon_eV": 19.28, "interband_onset_eV": null, "reflectance_percent": {"450 nm": 53, "550 nm": 57, "633 nm": 55, "650 nm": 55}, "permittivity_at_633_nm": {"ε1": 2.7, "ε2": 24}, "interband_ε2": {"0.5 eV": 68, "0.75 eV": 45, "1 eV": 37, "1.25 eV": 32, "1.5 eV": 29, "2 eV": 24, "3 eV": 15, "5 eV": 8.2}, "colour_CIELAB": {"L*": 80, "a*": -2, "b*": 3, "C*": 4}, "sunlight_absorbed_by_an_opaque_piece_percent": 42, "daylight_through_a_10_nm_film_percent": 19, "width_of_hyperbolic_range_eV": 0.0, "absorption_of_a_small_sphere_in_water_um2_per_um3": {"400 to 700 nm": 13, "700 to 1350 nm": 4.6}, "mean_interband_ε2_from_800_to_2500_nm": 39}, "structure": {"cell": {"a": 6.819, "c": 3.829}, "sites": [["Nb", "2a", 0, 0, 0], ["Fe", "8i", 0.1457, 0.6016, 0], ["Si", "4f", 0.2889, 0.2889, 0]], "relaxed_in": "r²SCAN", "starting_structure": "a calculated one from the Alexandria database"}, "ground_state": {"method": "r²SCAN", "program": "dft", "energy_above_hull_meV_per_atom": 120, "magnetic_order": "ferromagnetic"}, "notes_on_the_results": {"notes": ["The free electrons' plasma energy is 3.03 eV (2.8 across c and 3.4 along c). The plasmon is given for light polarised along c, where the crystal conducts best. That polarisation's ε₁ first rises through zero at 1.61 eV, but with an ε₂ of 20 that is too damped to count as a plasmon. The lowest zero that is sharp, or has little loss, is the plasmon at 19.28 eV.", "For light polarised along c, the ε₂ of the transitions between bands is already over 1 at 0.3 eV, the lowest energy that is looked at, so no onset is given. A clear window, in which it stays under 1 just above the plasmon, is looked for only where the plasmon lies under 5 eV.", "At 633 nm, depending on the polarisation, it reflects 58% across c and 49% along c, a contrast of 8 points by the unrounded values.", "The absorption of a small sphere of it in water has no strong, clear peak between 0.5 and 5 eV, but rises to 59 μm² per μm³ by 5 eV. The sphere's plasmon needs ε₁ near −3.5 and a small ε₂.", "From 0.68 eV to 1.60 eV, ε₁ is negative for one polarisation and positive for another, and that is the widest of several such stretches. But to count as hyperbolic it has to be larger in size than ε₂ in both, and no such range is 0.05 eV wide. Within that stretch it comes nearest at 0.92 eV, where ε is 8.3 + 42i across c and −12 + 39i along c."]}, "run_times": {"this_property": ["r²SCAN single point with independent-particle optics (14 atoms, 504 k-points, 252-point k-mesh for the optics, 203 bands, k·p interpolation between the k-points, spin-polarised): 40 s on 16 vCPUs (AMD EPYC)."]}}